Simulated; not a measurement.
{"series": "The hops that limit the travel of guests with a vacancy of C in diamond, at the charge -1", "what_changes": "the guest", "about": "These values are gathered from the members' own records, and the series may have further members that aren't given here. A pair of members is compared in the methods that have both. The methods disagree on it if two put it in opposite orders, each by more than any stated margin, and it's otherwise too close to tell if one is within that margin. Signs are counted likewise. A percentage is null where the mean size is within the margin. Agreement between methods doesn't show that they're right.", "quantities": [{"quantity": "the migration volume, in Å³", "methods_and_checks": ["Plane-wave PAW DFT, from supercells' stresses, with each method on its own lattice. This kind missed its check against measurements. The main methods missed five measured migration volumes, all small, by 93% of their mean size on average. Only one was in a host with a gap, germanium, where r²SCAN has the right sign but over twice the size. No saddle's anisotropy was checked. A migration volume can depend on the supercell's size, mostly in oxides and Ge. In r²SCAN a larger supercell changed 13 of 77 migration volumes by over 10% and 0.5 Å³, with a median of 19% among those. Ten of them were among the 32 in oxides, and two among the five in Ge."], "members": [{"member": "As on a site of C paired with a vacancy of C", "note": "The atom that moves most is As.", "r²SCAN": 4.9, "HSE06": 5.4, "PBEsol": 4.9}, {"member": "B on a site of C paired with a vacancy of C", "note": "The atom that moves most is C.", "r²SCAN": -0.4, "HSE06": -0.5, "PBEsol": -0.7}, {"member": "Bi on a site of C paired with a vacancy of C", "note": "The atom that moves most is Bi.", "r²SCAN": 6.1, "HSE06": 5.8, "PBEsol": 5.9}, {"member": "N on a site of C paired with a vacancy of C", "note": "The atom that moves most is C. By the search, a change of spin on the way could lower the barrier.", "r²SCAN": 0.5, "HSE06": 0.1, "PBEsol": 0.2}, {"member": "Sb on a site of C paired with a vacancy of C", "note": "The atom that moves most is C.", "r²SCAN": 6.0, "HSE06": 5.7, "PBEsol": 5.8}], "agreement": {"margin": 0.7, "all methods": {"on_each_member's_sign": {"agree": 3, "disagree": 0, "too_close_to_tell": 2}, "on_each_pair's_order": {"agree": 6, "disagree": 0, "too_close_to_tell": 4}}, "HSE06 against r²SCAN": {"on_each_member's_sign": {"agree": 3, "disagree": 0, "too_close_to_tell": 2}, "on_each_pair's_order": {"agree": 6, "disagree": 0, "too_close_to_tell": 4}, "mean_difference": -0.12, "mean_absolute_difference_as_percent_of_the_mean_size": 8.9, "mean_absolute_difference_in_changes_between_members_as_percent_of_their_mean_size": 10.8}, "PBEsol against r²SCAN": {"on_each_member's_sign": {"agree": 3, "disagree": 0, "too_close_to_tell": 2}, "on_each_pair's_order": {"agree": 9, "disagree": 0, "too_close_to_tell": 1}, "mean_difference": -0.2, "mean_absolute_difference_as_percent_of_the_mean_size": 5.6, "mean_absolute_difference_in_changes_between_members_as_percent_of_their_mean_size": 3.8}}}]}